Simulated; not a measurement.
{"formula": "C14H14O2Se", "space_group": "P-1", "property": "orbital make-up of the electronic states", "method": {"name": "r²SCAN+rVV10, with Löwdin's projections of the states", "program": "our DFT code", "known_error": "In our tests on 61 crystals, our DFT code and VASP agreed within 0.05 eV on a centre and 1 point on a share nine times in ten, but another choice of orbitals often changes a share by 10 to 60% of itself, and typically moves a centre by 0.1 eV, or by 0.3 for an early metal's d and 0.7 for a metal's p."}, "notes": ["Our DFT code projects the states on free atoms' orbitals, made orthogonal by Löwdin's method, and our own script averages over energy, so counts and shares are approximate.", "A shell's centre is the mean energy of the middle 80% of its filled states, over all its element's atoms, and its marks are the means around their 10% and 90% points. Its count includes its share of the bonds, so a formally empty shell has one too.", "What a shell has below the lowest energy that is counted, as in the 2s bands of N, O and F, is left out, so its count can be short.", "Energies are from the valence-band top, and states are counted down to −12 eV. A shell may have gaps between its marks, so its centre is a mean and needn't be a level. Weight in a distant band can pull a mark far out, and the centre too.", "The shares of the highest filled and the lowest empty state are means over any states that are degenerate with them. Those within 0.3 eV can differ, since a flatter band nearby can outweigh that state.", "The rest of the states lies in shells that aren't named, such as most elements' outer s, or in no orbital, as between the atoms.", "These states are calculated without spin–orbit coupling, which would split Se 4p.", "The remaining notes are on the crystal's structure and ground state.", "In a crystal of molecules, the gap in r²SCAN+rVV10 was typically 35 to 45% narrower than by G₀W₀ in our tests."], "values": {"filled_shells": {"C 2p": {"electrons_per_atom": 2.8, "centre_eV": -5.04, "lower_mark_eV": -8.9, "upper_mark_eV": -1.6}, "H 1s": {"electrons_per_atom": 0.7, "centre_eV": -5.76, "lower_mark_eV": -9.7, "upper_mark_eV": -3.3}, "O 2p": {"electrons_per_atom": 4.6, "centre_eV": -4.24, "lower_mark_eV": -7.5, "upper_mark_eV": -0.9}, "Se 4p": {"electrons_per_atom": 3.9, "centre_eV": -2.76, "lower_mark_eV": -7.3, "upper_mark_eV": -0.4}}, "shares_within_0.3_eV_of_the_valence_band_top_percent": {"C 2p": 62, "Se 4p": 26, "O 2p": 8, "H 1s": 3, "the rest": 2}, "shares_within_0.3_eV_of_the_conduction_band_bottom_percent": {"C 2p": 79, "O 2p": 10, "H 1s": 4, "Se 4p": 1, "the rest": 6}, "shares_of_the_highest_filled_state_percent": {"C 2p": 57, "Se 4p": 30, "O 2p": 8, "H 1s": 3, "the rest": 2}, "shares_of_the_lowest_empty_state_percent": {"C 2p": 78, "O 2p": 10, "H 1s": 4, "the rest": 7}}, "structure": {"cell": {"a": 5.13, "b": 9.996, "c": 12.238, "alpha": 94.54, "beta": 93.14, "gamma": 100.96}, "sites": [["C", "2i", 0.0255, 0.2971, 0.4158], ["C", "2i", 0.0328, 0.4953, 0.7353], ["C", "2i", 0.0481, 0.9968, 0.1959], ["C", "2i", 0.0638, 0.1416, 0.8179], ["C", "2i", 0.0546, 0.7638, 0.2356], ["C", "2i", 0.0675, 0.3794, 0.7799], ["C", "2i", 0.1542, 0.6869, 0.8926], ["C", "2i", 0.1868, 0.2409, 0.4998], ["C", "2i", 0.2455, 0.5892, 0.8102], ["C", "2i", 0.2788, 0.0436, 0.264], ["C", "2i", 0.2919, 0.4547, 0.8607], ["C", "2i", 0.2891, 0.8123, 0.3032], ["C", "2i", 0.3704, 0.788, 0.9583], ["C", "2i", 0.399, 0.9509, 0.3178], ["H", "2i", 0.0423, 0.9312, 0.8472], ["H", "2i", 0.0846, 0.1389, 0.515], ["H", "2i", 0.2085, 0.3086, 0.5759], ["H", "2i", 0.2441, 0.1778, 0.8705], ["H", "2i", 0.2507, 0.45, 0.9473], ["H", "2i", 0.2973, 0.8281, 0.0336], ["H", "2i", 0.367, 0.1517, 0.2746], ["H", "2i", 0.3855, 0.2386, 0.4727], ["H", "2i", 0.3861, 0.7405, 0.3437], ["H", "2i", 0.42, 0.6398, 0.772], ["H", "2i", 0.4369, 0.8726, 0.9083], ["H", "2i", 0.4192, 0.0122, 0.6304], ["H", "2i", 0.49, 0.433, 0.8486], ["H", "2i", 0.4549, 0.2569, 0.026], ["O", "2i", 0.0813, 0.3177, 0.0947], ["O", "2i", 0.1968, 0.753, 0.6205], ["Se", "2i", 0.2209, 0.4707, 0.3707]], "relaxed_in": "r²SCAN+rVV10", "starting_structure": "a measured one from the Crystallography Open Database"}, "ground_state": {"method": "r²SCAN+rVV10", "program": "our DFT code", "energy_above_hull_meV_per_atom": 218, "magnetic_order": "none"}, "notes_on_the_results": {"notes": ["The remaining notes are on the crystal's structure and ground state.", "Its volume ends 6% smaller than in the measured structure from which it began. The calculation leaves out thermal and zero-point expansion."]}, "run_times": {"this_property": ["Our DFT code, r²SCAN+rVV10 single point with density of states (62 atoms, 45 k-points, 330-point k-mesh for the density of states): 2.3 min on 16 vCPUs (AMD EPYC)."]}}